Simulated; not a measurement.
{"formula": "AgIn2AsS2", "space_group": "I-4m2", "property": "point defect", "of": {"defect": "As on S's site"}, "method": {"name": "DD-RSH-CAM supercell at one k-point, with the atoms held where r²SCAN+rVV10 left them after a search in PBEsol, and corrected for its size", "program": "VASP 6.6.1, with our DFT code for the band gap and the permittivities, our DFT code for the step to the valence-band top, and pydefect 0.10.1 for the correction", "known_error": "This sort of defect wasn't checked systematically, but donors' levels deeper than 0.1 eV were 0.4 eV from measured ones on average, and anion vacancies' 0.2 eV. Any check of this hybrid's levels against measurement, here or in the notes, used r²SCAN's step from the supercell's highest filled level to the valence-band top. None was repeated with the hybrid's own step, which is used here. That step is calculated in our DFT code, and is taken to be the same in VASP."}, "notes": ["Those differ slightly, which adds to the error of any difference between the runs, and can by itself fail a check.", "Charges from +1 to −1 were calculated, in a supercell of 54 atoms whose images lie 12.5 Å apart. There, at one mean-value k-point, away from Γ, VASP relaxed nine defect structures with PBEsol, and then, with r²SCAN+rVV10, the best at each charge that the defect held. A relaxation stops, often at its first step in the second functional, once it is predicted to gain under 4 meV more in the first or 8 meV in the second, and that gain is counted. One that runs out of steps may have up to 50 meV left. The size correction (after Kumagai and Oba) uses a static permittivity of 9.9 to 12.2 by axis, from our DFT code's perturbation theory with r²SCAN. That functional gives this crystal a direct gap of only 0.28 eV, so the permittivity is a rough one, from a coarse k-mesh that avoids the points of high symmetry.", "Only the nearest neighbours are listed, so longer bonds may be left out.", "The remaining notes are on the crystal's structure and ground state.", "r²SCAN+rVV10 puts Cu's and Ag's filled d levels too high, so such a compound's gap is typically 0.6 to 1.1 eV too narrow, and can close."], "caution": "Some of these results are doubtful; see the notes after them.", "structure": {"cell": {"a": 4.153, "c": 17.762}, "sites": [["Ag", "2a", 0, 0, 0], ["In", "4e", 0, 0, 0.3378], ["As", "2c", 0, 0.5, 0.25], ["S", "4f", 0, 0.5, 0.5826]], "relaxed_in": "r²SCAN+rVV10", "starting_structure": "a calculated one, made by putting other elements into a structure from the Materials Project or the Crystallography Open Database and relaxing it with the learned potential PET-OMat"}, "values": {"host_band_gap_eV": 0.99, "stable_charges": null, "transition_levels": [{"charges": "0/-1", "above_valence_band_eV": 0.92, "below_conduction_band_eV": 0.08}]}, "ground_state": {"method": "r²SCAN+rVV10", "program": "our DFT code", "energy_above_hull_meV_per_atom": 54, "magnetic_order": "none"}, "notes_on_the_results": {"notes": ["VASP then ran DD-RSH-CAM on four of the defect's structures and on the perfect cell, with the atoms held. Those are the states that were stable in r²SCAN or might become so, and the hybrid hasn't tested any other charge. The valence-band top is the perfect cell's highest level, moved by DD-RSH-CAM's own step from its k-point to the true top, and the gap of 1.0 eV is DD-RSH-CAM's by our DFT code. The step from the perfect cell's highest filled level to the valence-band top is 0.25 eV, by two DD-RSH-CAM runs in our DFT code on r²SCAN+rVV10's structures: the perfect supercell at its one k-point, and the crystal's own cell on a k-mesh. Having only one k-point shifts that level, usually downwards through the exact exchange, and counting the step from it cancels that error. DD-RSH-CAM's share of exact exchange falls from 100% at short range to 11% at long range, which is the inverse of the crystal's electronic permittivity, and is half way between at 0.4 Å.", "The level (0/−1) lies 0.92 eV above the valence-band top and 0.08 eV below the conduction-band bottom. It isn't known whether the defect can turn positive.", "Counting from the valence-band top, the study from r²SCAN+rVV10's energies, in HSE06's gap of 0.8 eV, has (+1/0) unsettled at 0.14 eV. That study's energy at a charge of 0 isn't plain r²SCAN's, whose self-interaction tends to spread a carrier. The trapped hole's energy is taken from its orbital, as calculated in the same structure without that carrier. Not all of that study's levels are settled.", "At a charge of −1, it has 2 Ag at 2.52 to 2.58 Å and 2 In at 2.54 Å, where S had 2 In at 2.51 Å and 2 Ag at 2.54 Å, and lies 0.4 Å off the site. At a charge of 0, with one unpaired electron and 43% of the atoms' spin on one As, it has 2 Ag at 2.54 to 2.62 Å and 2 In at 2.61 Å, where S had 2 In at 2.51 Å and 2 Ag at 2.54 Å, and lies 0.4 Å off the site.", "With self-interaction taken out, the study in r²SCAN traps a hole 0.84 eV from the valence-band top, at a charge of 0. Methods can differ by half an eV or more on such a carrier, even on one structure.", "The level (0/−1) lies so near the conduction-band bottom that the charge −1 may not be stable.", "With two or more holes, this defect may have a lower structure than the search found, since the atoms around it can then bond or move in more ways than were tried. So the values that this is likeliest to change aren't given, and the others are for the structures that were found."]}, "run_times": {"this_property": ["Our DFT code, r²SCAN DFPT permittivity and Born charges with their ground state (6 atoms, 243 k-points, 1,125-point k-mesh for the density and further k-points of its own for the field's response): 31 s on 16 vCPUs (AMD EPYC).", "Our DFT code, RPA@r²SCAN dielectric matrix at one q-point with its ground state (6 atoms, 9 k-points, 639 empty bands, 150 eV screening cutoff): 17 s on 16 vCPUs (AMD EPYC).", "Our DFT code, DD-RSH-CAM single point, 2 runs (6 atoms, 147 k-points): 51 to 62 s each on 16 vCPUs (AMD EPYC).", "Our DFT code, DD-RSH-CAM's screened stand-in single point with band energies (6 atoms, 147 k-points, bands at 3 k-points): 1.8 min on 16 vCPUs (AMD EPYC).", "Our DFT code, r²SCAN single point, 2 runs (6 atoms): 6 s (64 k-points) and 10 s (243 k-points) on 4 vCPUs (Intel Xeon).", "Our DFT code, r²SCAN single point with band energies, 3 runs (6 atoms, 144 k-points): from 9 s (bands at 3 k-points) to 32 s (bands at 87 k-points) on 4 vCPUs, summing to 57 s.", "Our DFT code, HSE06 single point, 2 runs (6 atoms, 147 k-points): 35 to 60 s each on 16 vCPUs (AMD EPYC).", "Our DFT code, HSE06 single point with band energies (6 atoms, 147 k-points, bands at 3 k-points): 84 s on 16 vCPUs (AMD EPYC).", "Our DFT code, r²SCAN single point with band energies (6 atoms, 147 k-points, bands at 4 k-points): 7 s on 4 vCPUs (AMD EPYC).", "Our DFT code, r²SCAN DFPT permittivity and Born charges with their ground state (6 atoms, 64 k-points): 3.4 min on 4 vCPUs (AMD EPYC).", "Our DFT code, r²SCAN DFPT Γ-point phonons with their ground state (6 atoms, 64 k-points): 12 min on 4 vCPUs (AMD EPYC).", "pydefect, finite-size charge corrections, 16 runs: 2 to 3 s each on 4 vCPUs (AMD EPYC), summing to 37 s.", "Our DFT code, DD-RSH-CAM single point of the perfect supercell for the step to the valence-band top (54 atoms, 1 k-point): 66 s on 16 vCPUs (Intel Xeon).", "Our DFT code, DD-RSH-CAM single point with band edges for the step to the valence-band top (6 atoms, 108 k-points): 43 s on 16 vCPUs (Intel Xeon).", "Its runs, timed or not, include those on the perfect crystal, and the semilocal search for the defect's structures."]}}